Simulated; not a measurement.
{"formula": "UCo4Sn", "space_group": "F-43m", "property": "phonon-limited electrical resistivity", "method": {"name": "An attempt at harmonic phonons and their coupling to each spin's electrons by linear response in PBEsol, without spin–orbit coupling", "program": "dft", "known_error": "It leaves out magnons and disorder of the spins, and in our tests it gave 0.24 to 0.79 times the measured resistivities of seven magnets that are ordered at 300 K, and Fe's current a polarisation of 21%, against 77% measured in a film (arXiv:2412.20531), but no crystal in those tests has f electrons among its bands."}, "notes": ["It's in PBEsol since we don't run r²SCAN's linear response on magnets.", "The remaining notes are on the crystal's structure and ground state.", "r²SCAN puts the magnetic metals Cr, Fe and Co too low in energy beside many of their compounds, so one that has been made can seem unstable, most of all where that element is among its competing phases.", "A partly filled 5f shell has several states in r²SCAN, and a calculation can end in one that is up to 0.1 eV per atom above the lowest, with another gap and another ranking of the magnetic orders. In our tests, r²SCAN's volumes for metals with moments on uranium ran from 4% too small to 7% too large.", "DFT can miss strong correlation in the 5f bands of uranium, so the real states at the Fermi level may be quite different.", "r²SCAN can give a metal moments that are too large, or that the real one lacks, and can choose the wrong order."], "caution": "The crystal's structure or ground state is in some doubt; see the notes after the results.", "structure": {"cell": {"a": 7.051}, "sites": [["U", "4a", 0, 0, 0], ["Co", "16e", 0.6255, 0.6255, 0.6255], ["Sn", "4c", 0.25, 0.25, 0.25]], "relaxed_in": "r²SCAN", "starting_structure": "a calculated one from the Materials Project"}, "values": {"resistivity_300K_microohm_cm": null}, "ground_state": {"method": "r²SCAN", "program": "dft", "energy_above_hull_meV_per_atom": 98, "magnetic_order": "ferrimagnetic"}, "notes_on_the_results": {"notes": ["No value is given. PBEsol loses its moments, so the response would be of another state than the ground state's. Either state may be the real one. PBEsol treats the f electrons of U as ordinary band electrons, which is wrong where they are nearly localised.", "The remaining notes are on the crystal's structure and ground state.", "The ground state's moments on uranium are the spins alone, without the orbital moments that spin–orbit coupling brings. The real moments on uranium, and their order, may be quite different, and in many such metals they vanish."]}, "run_times": {"this_property": ["PBEsol single point, 3 runs (6 atoms): from 10 s (5×5×5 k-mesh, spin-polarised) to 13 s (10×10×10 k-mesh, spin-polarised) on 4 vCPUs (Intel Xeon), summing to 33 s.", "PBEsol relaxation (6 atoms, 432 k-points, spin-polarised, 6 steps): 71 s on 4 vCPUs (Intel Xeon).", "Together these used 6.9 vCPU-minutes."]}}